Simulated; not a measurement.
{"formula": "MnFe4Zn", "space_group": "P-3m1", "property": "magnetic ground state among collinear orders", "method": {"name": "r²SCAN", "program": "dft", "known_error": "On metals of V to Ni other than oxides and halides in our tests, it told rightly whether a magnet has a net moment or is an antiferromagnet in 82 of 96, made strong magnets' net moments 14% too large on average, and gave moments to 13 of 22 that have no magnetic order. Its competing phases and elements may have used any of our builds. Put on one zero, their energies agreed within 0.13 meV per atom in nine of ten, but about one magnetic run in fifty ended in another state."}, "notes": ["The moments are spins alone, and a site's is that within a sphere whose radius is about 0.4 of its atom's shortest bond.", "A label such as Fe1 counts that element's sites, in the structure's order.", "Moments that are too large can reverse the polarisation's sign, as they do in iron.", "r²SCAN puts the magnetic metals Cr, Fe and Co too low in energy beside many of their compounds, so one that has been made can seem unstable, most of all where that element is among its competing phases.", "In our tests r²SCAN made most magnetic metals' net moments too large, a few by over half. A weak moment can be several times too large, and even a large one may not be real."], "caution": "Some of these results are doubtful; see the notes after them.", "structure": {"cell": {"a": 4.137, "c": 4.996}, "sites": [["Mn", "1a", 0, 0, 0], ["Fe", "2d", "1/3", "2/3", 0.1759], ["Fe", "2d", "1/3", "2/3", 0.6817], ["Zn", "1b", 0, 0, 0.5]], "relaxed_in": "r²SCAN", "starting_structure": "a calculated one from the Alexandria database"}, "values": {"magnetic_order": "ferromagnetic", "kind_of_order_is_decided_in_this_method": true, "net_moment_μB_per_formula_unit": 13.67, "magnetisation_T": 2.15, "site_moments_μB": {"Mn": 3.47, "Fe1": 2.66, "Fe2": 2.76, "Zn": -0.09}, "spin_polarisation_at_fermi_level_percent": -42, "list_of_orders": [{"order": "parallel spins", "energy_meV_per_magnetic_atom": 0}, {"order": "spins opposed in none of the Fe1–Fe2 pairs at 2.47 Å, none at 2.49 Å, all at 2.53 Å and none of the Fe1–Mn pairs at 2.54 Å", "energy_meV_per_magnetic_atom": 69}, {"order": "spins opposed in none of the Fe1–Fe2 pairs at 2.47 Å, 1/3 at 2.49 Å, none at 2.53 Å and 1/3 of the Fe1–Mn pairs at 2.54 Å", "energy_meV_per_magnetic_atom": 76}, {"order": "Fe opposed to Mn (spins opposed in none of the Fe1–Fe2 pairs at 2.47 Å, none at 2.49 Å, none at 2.53 Å and all of the Fe1–Mn pairs at 2.54 Å)", "energy_meV_per_magnetic_atom": 89}, {"order": "spins opposed in all of the Fe1–Fe2 pairs at 2.47 Å, none at 2.49 Å, none at 2.53 Å and half of the Fe1–Mn pairs at 2.54 Å", "energy_meV_per_magnetic_atom": 110}]}, "ground_state": {"method": "r²SCAN", "program": "dft", "energy_above_hull_meV_per_atom": 88}, "notes_on_the_results": {"notes": ["By their coarse meshes of k-points, the list's energies can be several meV off.", "The polarisation is averaged over about 0.1 eV, and is negative since it favours the minority spin.", "This is the lowest state found from 20 collinear starts. The list's distances and energies, per Mn or Fe atom, are from rougher runs with fewer k-points, on the structure relaxed from parallel spins. With the two compared states relaxed and with the full k-points, the best other state of short period lies 63 meV per Mn or Fe atom higher. An order that turns over less often, as with two layers up and two down, or unevenly, as with one spin in four, lies closer to parallel spins, at +60 meV per Mn or Fe atom with the full k-points, but isn't counted as the best other state. The list leaves out further states, from +135 up."]}}